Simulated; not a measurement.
{"material": "amorphous Hf₀.₆Zr₀.₄O₂ on 4H-SiC", "family": "amorphous insulators on GaN and silicon carbide", "design": {"channel": "4H-SiC", "host": "Hf", "guest": "Zr", "share": 0.4, "nitrogen": 0}, "what": "one periodic stack of amorphous Hf₀.₆Zr₀.₄O₂ and 4H-SiC(0001), with two interfaces", "formula": "Hf18Zr12C120H24O72Si120", "method": "Quenched from the melt with the learned potential PET-MAD, and partly relaxed in r²SCAN with the channel's inner planes held. The barriers use this stack's line-up, HSE06 edges for the channel, and dielectric-dependent PBE0 edges for the vibrating glass. The channel is two mirrored halves, whose backs are capped with hydrogen and face each other across a gap.", "check_against_measurements": {"summary": "Barriers for holes were compared with 18 photoemission values from three groups, mostly of simple oxides on GaN. A change of insulator within one group's values was 0.63 eV off, against 1.03 eV for predicting no change, but among the metal oxides alone it was hardly better than predicting no change. Barriers for electrons failed the same check (1.6 eV off, no better than no change), and oxynitrides, the interface's own dipole and the other properties are unchecked.", "properties": {"barrier for holes": {"bar": "missed, with an error in a change of 0.63 eV, where 0.5 was allowed and predicting no change gives 1.03", "least_change_taken_as_resolved": "0.65 eV"}}, "failed": {"barrier for electrons": "an error in a change of 1.63 eV, against a bar of 0.50 and 1.60 for predicting no change"}}, "known_limit": "Against 12 measured cases on GaN and SiC, ten of this method's conduction edges were within about 0.8 eV, as often high as low. MgO's was about 3 eV too low, and that of an oxide of Al and Ti 1.5 eV too high. So a change in the barrier for electrons between insulators was no better than predicting none.", "caveats": ["By our own rule, a cell is partly crystallised if its cations' strongest Bragg peak is over half a perfect crystal's. Glassy ones have 0.15 to 0.4 of it, and some lie between.", "The hybrid's gaps of these glasses can miss those of real films by about 2 eV either way. Silica's is 9.9 eV against a measured 8.9 (Afanas'ev and Stesmans, 2000), and MgO's barriers on GaN are 2.3 eV for holes and 0.1 for electrons, against a measured 1.2 and 2.8 (Supardan and colleagues, 2019)."], "against_photoemission": "This very pair wasn't compared. In the check's HfO₂ on 4H-SiC, the insulator's conduction edge over the channel's valence edge is 0.23 eV above one group's measured value, and the barrier for holes is 0.57 eV above one group's measured value. This design may miss by another amount.", "quench_ps": 13.8, "partly_crystallised": false, "strongest_bragg_peak_of_the_cations": 0.413, "barriers_ev": {"electrons": 0.683, "holes": 1.977}, "r2scan_gap_at_one_k_point_ev": 2.654, "largest_force_left_ev_angstrom": 0.107, "structure_from_learned_potential": {"lattice_angstrom": [[9.228, 5.328, 0.0], [-9.228, 5.328, 0.0], [0.0, 0.0, 43.794]], "sites_fractional": [["Si", 0.0029, 0.4993, 0.626], ["Si", 0.1669, 0.8323, 0.6254], ["Si", 0.0022, 0.9996, 0.6263], ["Si", 0.1658, 0.3327, 0.6263], ["Si", 0.3335, 0.6657, 0.6242], ["Si", 0.3355, 0.1688, 0.6256], ["Si", 0.5012, 0.5012, 0.626], ["Si", 0.6645, 0.8351, 0.6264], ["Si", 0.4976, 0.0004, 0.6237], ["Si", 0.6695, 0.3357, 0.6264], ["Si", 0.8353, 0.669, 0.6257], ["Si", 0.8316, 0.1646, 0.6278], ["C", 0.1663, 0.6657, 0.611], ["C", 0.331, 0.0, 0.611], ["C", 0.1674, 0.1672, 0.6119], ["C", 0.3336, 0.4983, 0.6116], ["C", 0.5004, 0.8336, 0.6108], ["C", 0.5028, 0.3354, 0.6118], ["C", 0.6683, 0.6696, 0.612], ["C", 0.8333, 1.0, 0.6128], ["C", 0.668, 0.1678, 0.6119], ["C", 0.8367, 0.5025, 0.6121], ["C", 0.0009, 0.8332, 0.6113], ["C", 0.9977, 0.3312, 0.6121], ["Si", 0.1661, 0.6662, 0.568], ["Si", 0.3325, 1.0, 0.568], ["Si", 0.1667, 0.1668, 0.5686], ["Si", 0.3332, 0.4992, 0.5684], ["Si", 0.5004, 0.8332, 0.5679], ["Si", 0.5005, 0.3337, 0.5685], ["Si", 0.6671, 0.6675, 0.5685], ["Si", 0.8332, 0.0001, 0.5689], ["Si", 0.6675, 0.1673, 0.5685], ["Si", 0.8341, 0.5006, 0.5685], ["Si", 0.0, 0.8332, 0.5682], ["Si", 0.9991, 0.3327, 0.5687], ["C", 0.1667, 0.5, 0.554], ["C", 0.3333, 0.8333, 0.554], ["C", 0.1667, 1.0, 0.554], ["C", 0.3333, 0.3333, 0.554], ["C", 0.5, 0.6667, 0.554], ["C", 0.5, 0.1667, 0.554], ["C", 0.6667, 0.5, 0.554], ["C", 0.8333, 0.8333, 0.554], ["C", 0.6667, 1.0, 0.554], ["C", 0.8333, 0.3333, 0.554], ["C", 0.0, 0.6667, 0.554], ["C", 0.0, 0.1667, 0.554], ["Si", 0.1667, 0.5, 0.5108], ["Si", 0.3333, 0.8333, 0.5108], ["Si", 0.1667, 1.0, 0.5108], ["Si", 0.3333, 0.3333, 0.5108], ["Si", 0.5, 0.6667, 0.5108], ["Si", 0.5, 0.1667, 0.5108], ["Si", 0.6667, 0.5, 0.5108], ["Si", 0.8333, 0.8333, 0.5108], ["Si", 0.6667, 1.0, 0.5108], ["Si", 0.8333, 0.3333, 0.5108], ["Si", 0.0, 0.6667, 0.5108], ["Si", 0.0, 0.1667, 0.5108], ["C", 0.1667, 0.6667, 0.4964], ["C", 0.3333, 0.0, 0.4964], ["C", 0.1667, 0.1667, 0.4964], ["C", 0.3333, 0.5, 0.4964], ["C", 0.5, 0.8333, 0.4964], ["C", 0.5, 0.3333, 0.4964], ["C", 0.6667, 0.6667, 0.4964], ["C", 0.8333, 0.0, 0.4964], ["C", 0.6667, 0.1667, 0.4964], ["C", 0.8333, 0.5, 0.4964], ["C", 0.0, 0.8333, 0.4964], ["C", 0.0, 0.3333, 0.4964], ["Si", 0.1667, 0.6667, 0.4533], ["Si", 0.3333, 0.0, 0.4533], ["Si", 0.1667, 0.1667, 0.4533], ["Si", 0.3333, 0.5, 0.4533], ["Si", 0.5, 0.8333, 0.4533], ["Si", 0.5, 0.3333, 0.4533], ["Si", 0.6667, 0.6667, 0.4533], ["Si", 0.8333, 0.0, 0.4533], ["Si", 0.6667, 0.1667, 0.4533], ["Si", 0.8333, 0.5, 0.4533], ["Si", 0.0, 0.8333, 0.4533], ["Si", 0.0, 0.3333, 0.4533], ["C", 1.0, 0.5, 0.439], ["C", 0.1667, 0.8333, 0.439], ["C", 0.0, 0.0, 0.439], ["C", 0.1667, 0.3333, 0.439], ["C", 0.3333, 0.6667, 0.439], ["C", 0.3333, 0.1667, 0.439], ["C", 0.5, 0.5, 0.439], ["C", 0.6667, 0.8333, 0.439], ["C", 0.5, 1.0, 0.439], ["C", 0.6667, 0.3333, 0.439], ["C", 0.8333, 0.6667, 0.439], ["C", 0.8333, 0.1667, 0.439], ["Si", 1.0, 0.5, 0.3958], ["Si", 0.1667, 0.8333, 0.3958], ["Si", 0.0, 0.0, 0.3958], ["Si", 0.1667, 0.3333, 0.3958], ["Si", 0.3333, 0.6667, 0.3958], ["Si", 0.3333, 0.1667, 0.3958], ["Si", 0.5, 0.5, 0.3958], ["Si", 0.6667, 0.8333, 0.3958], ["Si", 0.5, 1.0, 0.3958], ["Si", 0.6667, 0.3333, 0.3958], ["Si", 0.8333, 0.6667, 0.3958], ["Si", 0.8333, 0.1667, 0.3958], ["C", 0.1667, 0.6667, 0.3814], ["C", 0.3333, 0.0, 0.3814], ["C", 0.1667, 0.1667, 0.3814], ["C", 0.3333, 0.5, 0.3814], ["C", 0.5, 0.8333, 0.3814], ["C", 0.5, 0.3333, 0.3814], ["C", 0.6667, 0.6667, 0.3814], ["C", 0.8333, 0.0, 0.3814], ["C", 0.6667, 0.1667, 0.3814], ["C", 0.8333, 0.5, 0.3814], ["C", 0.0, 0.8333, 0.3814], ["C", 0.0, 0.3333, 0.3814], ["H", 0.1667, 0.6667, 0.3569], ["H", 0.3333, 0.0, 0.3569], ["H", 0.1667, 0.1667, 0.3569], ["H", 0.3333, 0.5, 0.3569], ["H", 0.5, 0.8333, 0.3569], ["H", 0.5, 0.3333, 0.3569], ["H", 0.6667, 0.6667, 0.3569], ["H", 0.8333, 0.0, 0.3569], ["H", 0.6667, 0.1667, 0.3569], ["H", 0.8333, 0.5, 0.3569], ["H", 0.0, 0.8333, 0.3569], ["H", 0.0, 0.3333, 0.3569], ["Si", 0.0074, 0.508, 0.0015], ["Si", 0.1686, 0.8355, 0.9998], ["Si", 0.9993, 0.9999, 0.9979], ["Si", 0.1662, 0.3358, 0.9995], ["Si", 0.3374, 0.6708, 0.9999], ["Si", 0.3367, 0.1663, 0.9981], ["Si", 0.5031, 0.5003, 0.9993], ["Si", 0.6703, 0.8362, 0.999], ["Si", 0.5022, 0.002, 0.0007], ["Si", 0.6671, 0.3335, 0.0001], ["Si", 0.8369, 0.6705, 0.9982], ["Si", 0.8333, 0.1682, 0.0012], ["C", 0.1728, 0.6718, 0.0151], ["C", 0.3348, 0.0014, 0.0142], ["C", 0.168, 0.1677, 0.0121], ["C", 0.3358, 0.5021, 0.0135], ["C", 0.5035, 0.835, 0.014], ["C", 0.5005, 0.3339, 0.014], ["C", 0.6693, 0.6684, 0.0131], ["C", 0.835, 0.0012, 0.0141], ["C", 0.6671, 0.1683, 0.015], ["C", 0.8356, 0.5031, 0.0135], ["C", 0.0012, 0.835, 0.0136], ["C", 0.0015, 0.3365, 0.0148], ["Si", 0.1681, 0.6678, 0.0578], ["Si", 0.3334, 0.0004, 0.0573], ["Si", 0.1668, 0.1666, 0.0565], ["Si", 0.3338, 0.5003, 0.0571], ["Si", 0.5006, 0.8335, 0.0574], ["Si", 0.4997, 0.3332, 0.0572], ["Si", 0.6673, 0.667, 0.0569], ["Si", 0.8336, 0.9998, 0.0572], ["Si", 0.6665, 0.167, 0.0578], ["Si", 0.8335, 0.5008, 0.0571], ["Si", 0.9999, 0.8336, 0.0569], ["Si", 0.0004, 0.3338, 0.0577], ["C", 0.1667, 0.5, 0.0717], ["C", 0.3333, 0.8333, 0.0717], ["C", 0.1667, 1.0, 0.0717], ["C", 0.3333, 0.3333, 0.0717], ["C", 0.5, 0.6667, 0.0717], ["C", 0.5, 0.1667, 0.0717], ["C", 0.6667, 0.5, 0.0717], ["C", 0.8333, 0.8333, 0.0717], ["C", 0.6667, 1.0, 0.0717], ["C", 0.8333, 0.3333, 0.0717], ["C", 0.0, 0.6667, 0.0717], ["C", 0.0, 0.1667, 0.0717], ["Si", 0.1667, 0.5, 0.115], ["Si", 0.3333, 0.8333, 0.115], ["Si", 0.1667, 1.0, 0.115], ["Si", 0.3333, 0.3333, 0.115], ["Si", 0.5, 0.6667, 0.115], ["Si", 0.5, 0.1667, 0.115], ["Si", 0.6667, 0.5, 0.115], ["Si", 0.8333, 0.8333, 0.115], ["Si", 0.6667, 1.0, 0.115], ["Si", 0.8333, 0.3333, 0.115], ["Si", 0.0, 0.6667, 0.115], ["Si", 0.0, 0.1667, 0.115], ["C", 0.1667, 0.6667, 0.1294], ["C", 0.3333, 0.0, 0.1294], ["C", 0.1667, 0.1667, 0.1294], ["C", 0.3333, 0.5, 0.1294], ["C", 0.5, 0.8333, 0.1294], ["C", 0.5, 0.3333, 0.1294], ["C", 0.6667, 0.6667, 0.1294], ["C", 0.8333, 0.0, 0.1294], ["C", 0.6667, 0.1667, 0.1294], ["C", 0.8333, 0.5, 0.1294], ["C", 0.0, 0.8333, 0.1294], ["C", 0.0, 0.3333, 0.1294], ["Si", 0.1667, 0.6667, 0.1725], ["Si", 0.3333, 0.0, 0.1725], ["Si", 0.1667, 0.1667, 0.1725], ["Si", 0.3333, 0.5, 0.1725], ["Si", 0.5, 0.8333, 0.1725], ["Si", 0.5, 0.3333, 0.1725], ["Si", 0.6667, 0.6667, 0.1725], ["Si", 0.8333, 0.0, 0.1725], ["Si", 0.6667, 0.1667, 0.1725], ["Si", 0.8333, 0.5, 0.1725], ["Si", 0.0, 0.8333, 0.1725], ["Si", 0.0, 0.3333, 0.1725], ["C", 1.0, 0.5, 0.1867], ["C", 0.1667, 0.8333, 0.1867], ["C", 0.0, 0.0, 0.1867], ["C", 0.1667, 0.3333, 0.1867], ["C", 0.3333, 0.6667, 0.1867], ["C", 0.3333, 0.1667, 0.1867], ["C", 0.5, 0.5, 0.1867], ["C", 0.6667, 0.8333, 0.1867], ["C", 0.5, 1.0, 0.1867], ["C", 0.6667, 0.3333, 0.1867], ["C", 0.8333, 0.6667, 0.1867], ["C", 0.8333, 0.1667, 0.1867], ["Si", 1.0, 0.5, 0.23], ["Si", 0.1667, 0.8333, 0.23], ["Si", 0.0, 0.0, 0.23], ["Si", 0.1667, 0.3333, 0.23], ["Si", 0.3333, 0.6667, 0.23], ["Si", 0.3333, 0.1667, 0.23], ["Si", 0.5, 0.5, 0.23], ["Si", 0.6667, 0.8333, 0.23], ["Si", 0.5, 1.0, 0.23], ["Si", 0.6667, 0.3333, 0.23], ["Si", 0.8333, 0.6667, 0.23], ["Si", 0.8333, 0.1667, 0.23], ["C", 0.1667, 0.6667, 0.2444], ["C", 0.3333, 0.0, 0.2444], ["C", 0.1667, 0.1667, 0.2444], ["C", 0.3333, 0.5, 0.2444], ["C", 0.5, 0.8333, 0.2444], ["C", 0.5, 0.3333, 0.2444], ["C", 0.6667, 0.6667, 0.2444], ["C", 0.8333, 0.0, 0.2444], ["C", 0.6667, 0.1667, 0.2444], ["C", 0.8333, 0.5, 0.2444], ["C", 0.0, 0.8333, 0.2444], ["C", 0.0, 0.3333, 0.2444], ["H", 0.1667, 0.6667, 0.2688], ["H", 0.3333, 0.0, 0.2688], ["H", 0.1667, 0.1667, 0.2688], ["H", 0.3333, 0.5, 0.2688], ["H", 0.5, 0.8333, 0.2688], ["H", 0.5, 0.3333, 0.2688], ["H", 0.6667, 0.6667, 0.2688], ["H", 0.8333, 0.0, 0.2688], ["H", 0.6667, 0.1667, 0.2688], ["H", 0.8333, 0.5, 0.2688], ["H", 0.0, 0.8333, 0.2688], ["H", 0.0, 0.3333, 0.2688], ["Zr", 0.0047, 0.2898, 0.6957], ["O", 0.1128, 0.4651, 0.8451], ["O", 0.4944, 0.9988, 0.6606], ["O", 0.1605, 0.8216, 0.6631], ["O", 0.6719, 0.8407, 0.9611], ["O", 0.7247, 0.9047, 0.901], ["O", 0.5156, 0.5186, 0.6631], ["Zr", 0.3821, 0.6656, 0.7513], ["O", 0.9502, 0.2102, 0.903], ["O", 0.0101, 0.4971, 0.665], ["O", 0.2916, 0.6737, 0.7907], ["O", 0.1775, 0.0596, 0.8376], ["Zr", 0.9619, 0.9811, 0.8296], ["O", 0.2878, 0.3541, 0.8448], ["Hf", 0.1995, 0.2751, 0.7589], ["O", 0.5646, 0.818, 0.779], ["Hf", 0.4615, 0.8546, 0.8175], ["O", 0.5621, 0.6674, 0.7303], ["O", 0.7899, 0.2776, 0.8536], ["O", 0.8427, 0.8255, 0.718], ["Hf", 0.5479, 0.8786, 0.93], ["O", 0.8328, 0.6711, 0.96], ["O", 0.6089, 0.5255, 0.8528], ["Zr", 0.2798, 0.499, 0.8164], ["O", 0.5508, 0.3274, 0.9067], ["O", 0.9614, 0.1578, 0.8475], ["Zr", 0.3414, 0.4926, 0.9346], ["O", 0.3601, 0.8718, 0.9159], ["O", 0.8286, 0.156, 0.6663], ["Hf", 0.7898, 0.6246, 0.8236], ["O", 0.5081, 0.0015, 0.9633], ["Hf", 0.3862, 0.1666, 0.7053], ["O", 0.6191, 0.9569, 0.8469], ["Zr", 0.204, 0.6767, 0.6934], ["O", 0.3851, 0.4823, 0.7741], ["O", 0.3471, 0.1765, 0.6626], ["Zr", 0.5912, 0.972, 0.6958], ["O", 0.2058, 0.9976, 0.7163], ["Hf", 0.721, 0.4886, 0.9297], ["O", 0.4427, 0.6719, 0.8407], ["Zr", 0.6506, 0.157, 0.76], ["O", 0.3303, 0.0884, 0.8889], ["O", 0.6017, 0.3159, 0.7649], ["O", 0.9876, 0.789, 0.8358], ["Hf", 0.7603, 0.1066, 0.875], ["O", 0.7136, 0.0076, 0.7342], ["O", 0.7278, 0.6594, 0.9054], ["O", 0.3499, 0.1569, 0.961], ["O", 0.3441, 0.676, 0.9612], ["O", 0.8051, 0.2041, 0.7877], ["Hf", 0.9192, 0.3518, 0.8186], ["O", 0.8339, 0.1769, 0.9643], ["O", 0.4761, 0.0186, 0.786], ["Zr", 0.8342, 0.4762, 0.6954], ["O", 0.3999, 0.8121, 0.7168], ["O", 0.3, 0.3504, 0.901], ["O", 0.1617, 0.3519, 0.962], ["O", 0.6619, 0.3329, 0.9629], ["Hf", 0.1764, 0.6984, 0.9311], ["Hf", 0.1531, 0.8947, 0.87], ["Hf", 0.1251, 0.3319, 0.8764], ["O", 0.8691, 0.5018, 0.811], ["O", 0.2455, 0.1396, 0.7774], ["O", 0.8354, 0.6741, 0.6645], ["O", 0.3818, 0.3262, 0.7285], ["O", 0.5454, 0.1212, 0.7155], ["O", 0.1085, 0.3459, 0.7901], ["Hf", 0.6096, 0.7081, 0.8715], ["O", 0.861, 0.336, 0.7187], ["Hf", 0.66, 0.6677, 0.6905], ["Hf", 0.7519, 0.8575, 0.7582], ["O", 0.0052, 0.9361, 0.8916], ["O", 0.1513, 0.329, 0.6633], ["Hf", 0.3393, 0.0784, 0.8086], ["O", 0.6255, 0.0856, 0.91], ["O", 0.0797, 0.7241, 0.8967], ["O", 0.5005, 0.4962, 0.9613], ["O", 0.2031, 0.526, 0.7224], ["Hf", 0.8666, 0.8589, 0.9258], ["Hf", 0.0265, 0.8642, 0.6949], ["O", 0.1651, 0.8255, 0.9628], ["O", 0.9828, 0.9845, 0.9609], ["Zr", 0.4529, 0.1161, 0.9272], ["O", 0.4842, 0.2422, 0.8303], ["O", 0.055, 0.1915, 0.7259], ["O", 0.3085, 0.9, 0.8352], ["O", 0.688, 0.35, 0.6634], ["O", 0.6528, 0.8345, 0.6655], ["O", 0.9144, 0.9697, 0.7857], ["O", 0.0156, 0.6712, 0.7102], ["O", 0.6845, 0.5145, 0.7158], ["Zr", 0.4291, 0.3017, 0.8681], ["Zr", 0.9529, 0.3411, 0.9366], ["O", 0.4676, 0.676, 0.9081], ["O", 0.7633, 0.8066, 0.8398], ["O", 0.7161, 0.6471, 0.7812], ["O", 0.8577, 0.4347, 0.9151], ["O", 0.0286, 0.5264, 0.9642], ["Hf", 0.5676, 0.4735, 0.7549], ["O", 0.1555, 0.4906, 0.912], ["O", 0.326, 0.6669, 0.6611], ["O", 0.0073, 0.9876, 0.6632]]}, "structure_after_r2scan": {"lattice_angstrom": [[9.228, 5.328, 0.0], [-9.228, 5.328, 0.0], [0.0, 0.0, 43.794]], "sites_fractional": [["Si", 0.0009, 0.498, 0.626], ["Si", 0.165, 0.8313, 0.6254], ["Si", 0.0005, 0.9984, 0.6264], ["Si", 0.1644, 0.3319, 0.6264], ["Si", 0.3318, 0.6654, 0.6244], ["Si", 0.3334, 0.1675, 0.6254], ["Si", 0.4986, 0.4994, 0.6259], ["Si", 0.6628, 0.8339, 0.6265], ["Si", 0.4964, 0.9999, 0.6241], ["Si", 0.667, 0.3338, 0.6264], ["Si", 0.833, 0.6676, 0.6257], ["Si", 0.8309, 0.1639, 0.6277], ["C", 0.1648, 0.6649, 0.6111], ["C", 0.33, 0.9991, 0.611], ["C", 0.1657, 0.1662, 0.6119], ["C", 0.3319, 0.4981, 0.6117], ["C", 0.499, 0.8332, 0.611], ["C", 0.5008, 0.334, 0.6117], ["C", 0.6662, 0.6682, 0.6121], ["C", 0.832, 0.9987, 0.6129], ["C", 0.6666, 0.1667, 0.612], ["C", 0.8346, 0.5012, 0.6122], ["C", 0.999, 0.8321, 0.6114], ["C", 0.9969, 0.3307, 0.612], ["Si", 0.1658, 0.6661, 0.5681], ["Si", 0.3323, 0.9997, 0.5681], ["Si", 0.1664, 0.1666, 0.5686], ["Si", 0.3329, 0.4991, 0.5684], ["Si", 0.5002, 0.8332, 0.5681], ["Si", 0.5002, 0.3335, 0.5685], ["Si", 0.6668, 0.6674, 0.5685], ["Si", 0.8329, 0.9998, 0.5689], ["Si", 0.6672, 0.167, 0.5686], ["Si", 0.8339, 0.5003, 0.5686], ["Si", 0.9997, 0.833, 0.5683], ["Si", 0.999, 0.3325, 0.5687], ["C", 0.1667, 0.5, 0.554], ["C", 0.3333, 0.8333, 0.554], ["C", 0.1667, 1.0, 0.554], ["C", 0.3333, 0.3333, 0.554], ["C", 0.5, 0.6667, 0.554], ["C", 0.5, 0.1667, 0.554], ["C", 0.6667, 0.5, 0.554], ["C", 0.8333, 0.8333, 0.554], ["C", 0.6667, 1.0, 0.554], ["C", 0.8333, 0.3333, 0.554], ["C", 0.0, 0.6667, 0.554], ["C", 0.0, 0.1667, 0.554], ["Si", 0.1667, 0.5, 0.5108], ["Si", 0.3333, 0.8333, 0.5108], ["Si", 0.1667, 1.0, 0.5108], ["Si", 0.3333, 0.3333, 0.5108], ["Si", 0.5, 0.6667, 0.5108], ["Si", 0.5, 0.1667, 0.5108], ["Si", 0.6667, 0.5, 0.5108], ["Si", 0.8333, 0.8333, 0.5108], ["Si", 0.6667, 1.0, 0.5108], ["Si", 0.8333, 0.3333, 0.5108], ["Si", 0.0, 0.6667, 0.5108], ["Si", 0.0, 0.1667, 0.5108], ["C", 0.1667, 0.6667, 0.4964], ["C", 0.3333, 0.0, 0.4964], ["C", 0.1667, 0.1667, 0.4964], ["C", 0.3333, 0.5, 0.4964], ["C", 0.5, 0.8333, 0.4964], ["C", 0.5, 0.3333, 0.4964], ["C", 0.6667, 0.6667, 0.4964], ["C", 0.8333, 0.0, 0.4964], ["C", 0.6667, 0.1667, 0.4964], ["C", 0.8333, 0.5, 0.4964], ["C", 0.0, 0.8333, 0.4964], ["C", 0.0, 0.3333, 0.4964], ["Si", 0.1667, 0.6667, 0.4533], ["Si", 0.3333, 0.0, 0.4533], ["Si", 0.1667, 0.1667, 0.4533], ["Si", 0.3333, 0.5, 0.4533], ["Si", 0.5, 0.8333, 0.4533], ["Si", 0.5, 0.3333, 0.4533], ["Si", 0.6667, 0.6667, 0.4533], ["Si", 0.8333, 0.0, 0.4533], ["Si", 0.6667, 0.1667, 0.4533], ["Si", 0.8333, 0.5, 0.4533], ["Si", 0.0, 0.8333, 0.4533], ["Si", 0.0, 0.3333, 0.4533], ["C", 1.0, 0.5, 0.439], ["C", 0.1667, 0.8333, 0.439], ["C", 0.0, 0.0, 0.439], ["C", 0.1667, 0.3333, 0.439], ["C", 0.3333, 0.6667, 0.439], ["C", 0.3333, 0.1667, 0.439], ["C", 0.5, 0.5, 0.439], ["C", 0.6667, 0.8333, 0.439], ["C", 0.5, 1.0, 0.439], ["C", 0.6667, 0.3333, 0.439], ["C", 0.8333, 0.6667, 0.439], ["C", 0.8333, 0.1667, 0.439], ["Si", 1.0, 0.5, 0.3958], ["Si", 0.1667, 0.8333, 0.3958], ["Si", 0.0, 0.0, 0.3958], ["Si", 0.1667, 0.3333, 0.3958], ["Si", 0.3333, 0.6667, 0.3958], ["Si", 0.3333, 0.1667, 0.3958], ["Si", 0.5, 0.5, 0.3958], ["Si", 0.6667, 0.8333, 0.3958], ["Si", 0.5, 1.0, 0.3958], ["Si", 0.6667, 0.3333, 0.3958], ["Si", 0.8333, 0.6667, 0.3958], ["Si", 0.8333, 0.1667, 0.3958], ["C", 0.1667, 0.6667, 0.3814], ["C", 0.3333, 0.0, 0.3814], ["C", 0.1667, 0.1667, 0.3814], ["C", 0.3333, 0.5, 0.3814], ["C", 0.5, 0.8333, 0.3814], ["C", 0.5, 0.3333, 0.3814], ["C", 0.6667, 0.6667, 0.3814], ["C", 0.8333, 0.0, 0.3814], ["C", 0.6667, 0.1667, 0.3814], ["C", 0.8333, 0.5, 0.3814], ["C", 0.0, 0.8333, 0.3814], ["C", 0.0, 0.3333, 0.3814], ["H", 0.1667, 0.6667, 0.3569], ["H", 0.3333, 0.0, 0.3569], ["H", 0.1667, 0.1667, 0.3569], ["H", 0.3333, 0.5, 0.3569], ["H", 0.5, 0.8333, 0.3569], ["H", 0.5, 0.3333, 0.3569], ["H", 0.6667, 0.6667, 0.3569], ["H", 0.8333, 0.0, 0.3569], ["H", 0.6667, 0.1667, 0.3569], ["H", 0.8333, 0.5, 0.3569], ["H", 0.0, 0.8333, 0.3569], ["H", 0.0, 0.3333, 0.3569], ["Si", 0.0051, 0.5051, 0.0016], ["Si", 0.1666, 0.833, 1.0], ["Si", 0.9973, 0.9974, 0.9981], ["Si", 0.1644, 0.3334, 0.9998], ["Si", 0.3354, 0.6682, 0.0001], ["Si", 0.3353, 0.1641, 0.9984], ["Si", 0.5013, 0.498, 0.9995], ["Si", 0.6685, 0.8343, 0.9995], ["Si", 0.5006, 1.0, 0.0009], ["Si", 0.6659, 0.3318, 0.0006], ["Si", 0.8348, 0.6679, 0.9985], ["Si", 0.8319, 0.1664, 0.0014], ["C", 0.1708, 0.6694, 0.0151], ["C", 0.3332, 0.9991, 0.0143], ["C", 0.1666, 0.1656, 0.0121], ["C", 0.3344, 0.5001, 0.0135], ["C", 0.5017, 0.8331, 0.0141], ["C", 0.4992, 0.3322, 0.0141], ["C", 0.6676, 0.6665, 0.0132], ["C", 0.8337, 0.9998, 0.0142], ["C", 0.6657, 0.1664, 0.0151], ["C", 0.8345, 0.5014, 0.0136], ["C", 0.9997, 0.833, 0.0136], ["C", 0.0001, 0.3346, 0.0149], ["Si", 0.1678, 0.6674, 0.0578], ["Si", 0.3331, 0.9999, 0.0573], ["Si", 0.1665, 0.166, 0.0565], ["Si", 0.3336, 0.5, 0.0571], ["Si", 0.5002, 0.8331, 0.0574], ["Si", 0.4994, 0.3328, 0.0572], ["Si", 0.667, 0.6666, 0.0569], ["Si", 0.8334, 0.9996, 0.0572], ["Si", 0.6662, 0.1666, 0.0578], ["Si", 0.8334, 0.5005, 0.0572], ["Si", 0.9996, 0.8331, 0.0569], ["Si", 0.0001, 0.3335, 0.0577], ["C", 0.1667, 0.5, 0.0717], ["C", 0.3333, 0.8333, 0.0717], ["C", 0.1667, 1.0, 0.0717], ["C", 0.3333, 0.3333, 0.0717], ["C", 0.5, 0.6667, 0.0717], ["C", 0.5, 0.1667, 0.0717], ["C", 0.6667, 0.5, 0.0717], ["C", 0.8333, 0.8333, 0.0717], ["C", 0.6667, 1.0, 0.0717], ["C", 0.8333, 0.3333, 0.0717], ["C", 0.0, 0.6667, 0.0717], ["C", 0.0, 0.1667, 0.0717], ["Si", 0.1667, 0.5, 0.115], ["Si", 0.3333, 0.8333, 0.115], ["Si", 0.1667, 1.0, 0.115], ["Si", 0.3333, 0.3333, 0.115], ["Si", 0.5, 0.6667, 0.115], ["Si", 0.5, 0.1667, 0.115], ["Si", 0.6667, 0.5, 0.115], ["Si", 0.8333, 0.8333, 0.115], ["Si", 0.6667, 1.0, 0.115], ["Si", 0.8333, 0.3333, 0.115], ["Si", 0.0, 0.6667, 0.115], ["Si", 0.0, 0.1667, 0.115], ["C", 0.1667, 0.6667, 0.1294], ["C", 0.3333, 0.0, 0.1294], ["C", 0.1667, 0.1667, 0.1294], ["C", 0.3333, 0.5, 0.1294], ["C", 0.5, 0.8333, 0.1294], ["C", 0.5, 0.3333, 0.1294], ["C", 0.6667, 0.6667, 0.1294], ["C", 0.8333, 0.0, 0.1294], ["C", 0.6667, 0.1667, 0.1294], ["C", 0.8333, 0.5, 0.1294], ["C", 0.0, 0.8333, 0.1294], ["C", 0.0, 0.3333, 0.1294], ["Si", 0.1667, 0.6667, 0.1725], ["Si", 0.3333, 0.0, 0.1725], ["Si", 0.1667, 0.1667, 0.1725], ["Si", 0.3333, 0.5, 0.1725], ["Si", 0.5, 0.8333, 0.1725], ["Si", 0.5, 0.3333, 0.1725], ["Si", 0.6667, 0.6667, 0.1725], ["Si", 0.8333, 0.0, 0.1725], ["Si", 0.6667, 0.1667, 0.1725], ["Si", 0.8333, 0.5, 0.1725], ["Si", 0.0, 0.8333, 0.1725], ["Si", 0.0, 0.3333, 0.1725], ["C", 1.0, 0.5, 0.1867], ["C", 0.1667, 0.8333, 0.1867], ["C", 0.0, 0.0, 0.1867], ["C", 0.1667, 0.3333, 0.1867], ["C", 0.3333, 0.6667, 0.1867], ["C", 0.3333, 0.1667, 0.1867], ["C", 0.5, 0.5, 0.1867], ["C", 0.6667, 0.8333, 0.1867], ["C", 0.5, 1.0, 0.1867], ["C", 0.6667, 0.3333, 0.1867], ["C", 0.8333, 0.6667, 0.1867], ["C", 0.8333, 0.1667, 0.1867], ["Si", 1.0, 0.5, 0.23], ["Si", 0.1667, 0.8333, 0.23], ["Si", 0.0, 0.0, 0.23], ["Si", 0.1667, 0.3333, 0.23], ["Si", 0.3333, 0.6667, 0.23], ["Si", 0.3333, 0.1667, 0.23], ["Si", 0.5, 0.5, 0.23], ["Si", 0.6667, 0.8333, 0.23], ["Si", 0.5, 1.0, 0.23], ["Si", 0.6667, 0.3333, 0.23], ["Si", 0.8333, 0.6667, 0.23], ["Si", 0.8333, 0.1667, 0.23], ["C", 0.1667, 0.6667, 0.2444], ["C", 0.3333, 0.0, 0.2444], ["C", 0.1667, 0.1667, 0.2444], ["C", 0.3333, 0.5, 0.2444], ["C", 0.5, 0.8333, 0.2444], ["C", 0.5, 0.3333, 0.2444], ["C", 0.6667, 0.6667, 0.2444], ["C", 0.8333, 0.0, 0.2444], ["C", 0.6667, 0.1667, 0.2444], ["C", 0.8333, 0.5, 0.2444], ["C", 0.0, 0.8333, 0.2444], ["C", 0.0, 0.3333, 0.2444], ["H", 0.1667, 0.6667, 0.2688], ["H", 0.3333, 0.0, 0.2688], ["H", 0.1667, 0.1667, 0.2688], ["H", 0.3333, 0.5, 0.2688], ["H", 0.5, 0.8333, 0.2688], ["H", 0.5, 0.3333, 0.2688], ["H", 0.6667, 0.6667, 0.2688], ["H", 0.8333, 0.0, 0.2688], ["H", 0.6667, 0.1667, 0.2688], ["H", 0.8333, 0.5, 0.2688], ["H", 0.0, 0.8333, 0.2688], ["H", 0.0, 0.3333, 0.2688], ["Zr", 0.0028, 0.2879, 0.6956], ["O", 0.1017, 0.4503, 0.8449], ["O", 0.4907, 0.9972, 0.6611], ["O", 0.1554, 0.8188, 0.6631], ["O", 0.6682, 0.8367, 0.9615], ["O", 0.7195, 0.8983, 0.9017], ["O", 0.5105, 0.5135, 0.6631], ["Zr", 0.3715, 0.6539, 0.7512], ["O", 0.9411, 0.2043, 0.9033], ["O", 0.0062, 0.4953, 0.6649], ["O", 0.2814, 0.6602, 0.7908], ["O", 0.1678, 0.0464, 0.8377], ["Zr", 0.9546, 0.9713, 0.8293], ["O", 0.2777, 0.3413, 0.8451], ["Hf", 0.19, 0.2594, 0.7588], ["O", 0.5536, 0.8044, 0.7793], ["Hf", 0.4504, 0.8396, 0.8179], ["O", 0.5521, 0.6568, 0.7301], ["O", 0.7759, 0.2608, 0.853], ["O", 0.835, 0.8184, 0.7182], ["Hf", 0.543, 0.8724, 0.9306], ["O", 0.8288, 0.6662, 0.9601], ["O", 0.5993, 0.5173, 0.8531], ["Zr", 0.2689, 0.4834, 0.8162], ["O", 0.5419, 0.3184, 0.9073], ["O", 0.9507, 0.1431, 0.8484], ["Zr", 0.336, 0.4853, 0.9349], ["O", 0.3557, 0.8667, 0.9163], ["O", 0.8297, 0.1576, 0.6659], ["Hf", 0.7793, 0.6153, 0.824], ["O", 0.5039, 0.9967, 0.9635], ["Hf", 0.3816, 0.159, 0.7045], ["O", 0.6041, 0.9336, 0.8492], ["Zr", 0.1975, 0.6738, 0.693], ["O", 0.3745, 0.4691, 0.7738], ["O", 0.3419, 0.1725, 0.6624], ["Zr", 0.5815, 0.9608, 0.6961], ["O", 0.2017, 0.9914, 0.716], ["Hf", 0.7111, 0.4825, 0.93], ["O", 0.4311, 0.6564, 0.8404], ["Zr", 0.6413, 0.1471, 0.7604], ["O", 0.3215, 0.0796, 0.889], ["O", 0.5937, 0.3076, 0.7655], ["O", 0.9777, 0.7778, 0.8364], ["Hf", 0.7511, 0.0937, 0.8755], ["O", 0.7015, 0.9966, 0.7348], ["O", 0.7178, 0.6525, 0.9056], ["O", 0.3477, 0.1539, 0.9613], ["O", 0.3409, 0.6711, 0.9613], ["O", 0.7956, 0.1942, 0.7881], ["Hf", 0.9081, 0.3416, 0.819], ["O", 0.8314, 0.1747, 0.9645], ["O", 0.4705, 0.0086, 0.7869], ["Zr", 0.8289, 0.4711, 0.6953], ["O", 0.391, 0.8046, 0.7175], ["O", 0.2918, 0.3413, 0.9015], ["O", 0.1599, 0.3484, 0.9623], ["O", 0.6626, 0.332, 0.9633], ["Hf", 0.1727, 0.6927, 0.9316], ["Hf", 0.1439, 0.8844, 0.8706], ["Hf", 0.1173, 0.3224, 0.8771], ["O", 0.8572, 0.4908, 0.8117], ["O", 0.2347, 0.125, 0.7781], ["O", 0.831, 0.6714, 0.6646], ["O", 0.3735, 0.3135, 0.7288], ["O", 0.5379, 0.112, 0.716], ["O", 0.0992, 0.33, 0.7901], ["Hf", 0.6014, 0.7043, 0.8715], ["O", 0.8562, 0.3315, 0.7184], ["Hf", 0.6538, 0.6612, 0.6904], ["Hf", 0.7416, 0.846, 0.7583], ["O", 0.9978, 0.926, 0.8924], ["O", 0.1507, 0.3286, 0.6634], ["Hf", 0.3303, 0.065, 0.8092], ["O", 0.6202, 0.0797, 0.9103], ["O", 0.0726, 0.7152, 0.8975], ["O", 0.4976, 0.4925, 0.9614], ["O", 0.1929, 0.5198, 0.7217], ["Hf", 0.8594, 0.8505, 0.9268], ["Hf", 0.0196, 0.86, 0.6949], ["O", 0.1628, 0.8214, 0.9629], ["O", 0.9783, 0.9796, 0.9611], ["Zr", 0.4445, 0.1064, 0.9275], ["O", 0.4734, 0.2285, 0.8311], ["O", 0.0478, 0.183, 0.7253], ["O", 0.2999, 0.8874, 0.8355], ["O", 0.6819, 0.3459, 0.6635], ["O", 0.6494, 0.831, 0.6657], ["O", 0.9034, 0.9596, 0.7854], ["O", 0.0092, 0.6673, 0.7101], ["O", 0.6776, 0.507, 0.7157], ["Zr", 0.4224, 0.2942, 0.8685], ["Zr", 0.9429, 0.337, 0.9363], ["O", 0.4605, 0.6702, 0.9082], ["O", 0.7561, 0.7977, 0.8397], ["O", 0.7055, 0.6367, 0.7814], ["O", 0.8484, 0.4302, 0.9147], ["O", 0.0254, 0.5212, 0.9641], ["Hf", 0.5594, 0.4637, 0.7545], ["O", 0.1493, 0.483, 0.912], ["O", 0.3249, 0.668, 0.6614], ["O", 0.0032, 0.9849, 0.6634]]}, "definitions": "The barrier for holes is the channel's valence edge less the insulator's, and that for electrons is the insulator's conduction edge less the channel's. By our own rule, the glass's valence edge passes over one filled level for every 20 anions, which in oxides usually puts it 0.2 to 0.7 eV under the highest, and with nitrogen can put it further. Its conduction edge passes over up to as many empty levels that are spread over fewer than ten atoms.", "run_times": ["r²SCAN and HSE06 on the channel's crystal (8 atoms): 8 s on 16 vCPUs (Intel Xeon).", "melt, quench and vibrations of the glass with PET-MAD, 6 runs (99 atoms): 1,323 to 3,395 s each on 4 vCPUs (AMD EPYC, Intel Xeon).", "r²SCAN relaxation of the glass in the DFT code, 6 runs (99 atoms): 97 to 280 s each on 16 vCPUs (AMD EPYC, Intel Xeon).", "levels of the glass in the DFT code, once with HSE06 and twice with dielectric-dependent PBE0, 6 runs (99 atoms): 339 to 911 s each on 16 vCPUs (AMD EPYC, Intel Xeon).", "melt and quench of the insulator on the channel with PET-MAD, 10 runs (270 atoms): 706 to 2,338 s each on 16 vCPUs (AMD EPYC, Intel Xeon).", "r²SCAN relaxation of the stack in the DFT code, 10 runs (366 atoms): 215 to 580 s each on 16 vCPUs (AMD EPYC, Intel Xeon)."]}